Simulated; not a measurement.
{"reaction": "In(NMe2)2(OH) → In(NMe2)(OH) + NMe2", "what": "Loss of NMe2 from bis(dimethylamido)(hydroxo)indium as a radical, in the gas", "ligands": {"NMe2": "dimethylamido", "OH": "hydroxo"}, "about": "Each species is calculated as one uncharged molecule in vacuum, in its lowest form found, whatever its form in a real solid, liquid or vapour. Molecules are chosen to fill series, and some have never been made.", "series": ["Loss of NMe2 from M(NMe2)2(OH) as a radical, in the gas", "Loss of X from In(OH)X2 as a radical, in the gas", "Loss of NMe2 from In(NMe2)2Z as a radical, in the gas", "Loss of NMe2 from In(NMe2)ₙ(OH)₃₋ₙ as a radical, in the gas"], "method": {"program": "The DFT code, in Gaussian basis sets, with all electrons and scalar relativity (X2C).", "structures": "Shapes, conformers and spins were searched with the learned potential OrbMol-v2. The lowest few of each spin were then relaxed in PBE0-D3(BJ), which also gave the harmonic vibrations. That used x2c-TZVPPall on C and H, and the energies' basis on other atoms.", "energies": "Single points on those structures, each with a search for lower electronic states, in x2c-TZVPPall (quadruple zeta from K on) with added diffuse functions, and with no counterpoise correction. Open shells are unrestricted, and so is a singlet where that lowers it. Each species has the spin that is lowest in ωB97M-V, which is the main method. ωB97M(2) is a double hybrid.", "CCSD(T)": "On restricted Hartree–Fock orbitals, in x2c-TZVPPall, plus MP2's change on going to x2c-QZVPPall with added diffuse functions. Hf to Hg instead have cc-pwCVTZ-PP and cc-pwCVQZ-PP, with core potentials. The valence is correlated, with any shells just under it, and the rest is frozen. It isn't extrapolated to a complete basis.", "thermal_terms": "An ideal gas at 1 bar, of rigid rotors with PBE0-D3(BJ)'s unscaled harmonic vibrations. The entropy of modes under about 100 cm⁻¹ is damped by Grimme's formula. Only one conformer counts, so entropies and free energies of floppy molecules are rough. All the methods share these terms, and the spin–orbit shift.", "charges_and_bond_orders": "Intrinsic charges and spin populations come from the DFT code's own form of intrinsic atomic orbitals, and bond orders are Wiberg–Mayer indices in similar orbitals.", "spin_orbit_coupling": "Its shift is that of self-consistent two-component PBE0, in a triple-zeta basis with spin–orbit core potentials on heavy atoms. A light degenerate radical has its first-order lowering instead, and a free F, Cl or Br atom has its hydride's shift plus that lowering (an atom's from the DFT code's built-in PBE atom)."}, "check_against_measurements": "This reaction counts as unchecked, as the check had too few cases like it. On 36 measured main-group bond enthalpies (nearly all to H, halogens or alkyls, and none of them to Ga or In), ωB97M-V is off by a mean of 10 kJ/mol (3.1%), and passes the marks that were set beforehand.", "check_of_the_search": "Of 139 random reactions that were searched again, with 2.5 times the effort and other random starts, 0 of 263 species and 2 of 32 saddles came out over 4 kJ/mol lower. The largest fall in a barrier was 41 kJ/mol (13%). The reaction enthalpies moved by a mean of 0.1 kJ/mol (0.04%). That leaves out 1 whose repeat hadn't ended.", "doubts": ["Some of these results are doubtful; see the notes after them."], "products_less_reactants": {"enthalpy_at_298_K_kJ_per_mol": {"ωB97M-V": 227.6, "PBE0-D3(BJ)": 203.0, "r²SCAN-D4": 180.0, "ωB97M(2)": 234.5, "CCSD(T)": 232.4}, "agreement": "The 5 values agree on its sign. They span 55 kJ/mol, or 24% of ωB97M-V's.", "its_parts_kJ_per_mol": {"ωB97M-V electronic energy": 240.1, "spin–orbit shift": 0.1, "PBE0-D3(BJ) zero-point energy": -13.2, "heating to 298 K": 0.6}, "PBE0-D3(BJ)_entropy_at_298_K_J_per_mol_K": 186, "ωB97M-V_Gibbs_energy_at_1_bar_kJ_per_mol": {"298 K": 172, "500 K": 132, "700 K": 93}, "D3(BJ)_dispersion's_part_of_PBE0's_value_kJ_per_mol": 10.5}, "the_broken_bond_in_PBE0-D3(BJ)": {"ligand": "NMe2", "distances_Å": {"In–N": 2.013}, "bond_order": 0.87, "relaxed_force_constant_N_per_m": 250, "ligand's_intrinsic_charge_e": -0.34, "ligand's_Bader_charge_e": -0.52, "electronic_energy_to_part_the_unrelaxed_fragments_kJ_per_mol": 223, "their_relaxation_afterwards_kJ_per_mol": {"the rest": -7, "the ligand": -2}}, "ceilings_on_the_rate": {"method": "A rough ceiling, as no path was searched: the equilibrium constant, times the rate at which the two products would rejoin if every collision of hard spheres 5 Å across did so, and at most kT/h. A barrier to rejoining, a change of spin or the need to line up makes the real rate lower, perhaps by powers of ten. It's the forward rate alone, in the high-pressure limit, so a small molecule at a reactor's pressure can be far slower, and a surface far faster. The rates aren't checked against measurements, and an error of 10 kJ/mol changes one 8-fold at 300 °C. The methods share their entropies, whose error can be tenfold too, and isn't in the spread.", "200 °C": {"log10_of_the_rate_per_s": {"ωB97M-V": -5.4, "PBE0-D3(BJ)": -2.7, "r²SCAN-D4": -0.1, "ωB97M(2)": -6.2, "CCSD(T)": -5.9}, "spread_across_methods_in_powers_of_ten": 6.0, "in_ωB97M-V": {"set_by": "the products' parting", "ΔH_kJ_per_mol": 226, "log10_of_the_prefactor_of_exp(−ΔH/RT)_per_s": 19.6}}, "300 °C": {"log10_of_the_rate_per_s": {"ωB97M-V": -1.0, "PBE0-D3(BJ)": 1.3, "r²SCAN-D4": 3.4, "ωB97M(2)": -1.6, "CCSD(T)": -1.4}, "spread_across_methods_in_powers_of_ten": 5.0, "in_ωB97M-V": {"set_by": "the products' parting", "ΔH_kJ_per_mol": 225, "log10_of_the_prefactor_of_exp(−ΔH/RT)_per_s": 19.6}}, "400 °C": {"log10_of_the_rate_per_s": {"ωB97M-V": 2.1, "PBE0-D3(BJ)": 4.0, "r²SCAN-D4": 5.8, "ωB97M(2)": 1.6, "CCSD(T)": 1.8}, "spread_across_methods_in_powers_of_ten": 4.2, "in_ωB97M-V": {"set_by": "the products' parting", "ΔH_kJ_per_mol": 224, "log10_of_the_prefactor_of_exp(−ΔH/RT)_per_s": 19.5}}}, "species": [{"species": "In(NMe2)2(OH)", "name": "bis(dimethylamido)(hydroxo)indium", "formula": "C4H13InN2O", "spin": "singlet", "starts_relaxed": {"by the learned potential": 32, "by DFT, until clearly higher": 1}, "in_PBE0-D3(BJ)": {"bonds_to_the_centre": [{"ligand": "NMe2", "count": 1, "distances_Å": {"In–N": 2.002}, "bond_order": 0.9, "relaxed_force_constant_N_per_m": 266, "ligand's_intrinsic_charge_e": -0.33}, {"ligand": "NMe2", "count": 1, "distances_Å": {"In–N": 2.013}, "bond_order": 0.87, "relaxed_force_constant_N_per_m": 250, "ligand's_intrinsic_charge_e": -0.34}, {"ligand": "OH", "count": 1, "distances_Å": {"In–O": 1.994}, "bond_order": 0.78, "relaxed_force_constant_N_per_m": 284, "ligand's_intrinsic_charge_e": -0.5}], "angles_degrees": {"N–In–N": [130], "N–In–O": [111, 119]}, "centre's_charge_e": {"intrinsic": 1.17, "Bader": 1.68}, "dipole_moment_D": 2.03, "highest_filled_level_eV": -5.82, "orbital_gap_eV": 4.7, "zero_point_energy_kJ_per_mol": 459.9, "entropy_at_298_K_J_per_mol_K": 479, "strongest_harmonic_infrared_bands_[cm⁻¹,km/mol]": [[586, 94], [1003, 186], [1242, 138], [2959, 531], [2993, 219]], "atoms_Å": "In 0.000 0.000 0.000; C -1.995 0.212 2.230; N -1.821 0.237 0.799; C -3.062 0.140 0.081; H -2.619 1.053 2.563; H -1.034 0.287 2.742; H -2.487 -0.711 2.573; H -3.600 -0.797 0.293; H -2.905 0.191 -0.998; H -3.737 0.965 0.350; C -0.354 -0.185 -3.030; N 0.561 -0.009 -1.933; C 1.929 -0.238 -2.315; H -0.110 0.500 -3.855; H -0.334 -1.205 -3.444; H -1.382 0.027 -2.729; H 2.232 0.452 -3.116; H 2.608 -0.075 -1.475; H 2.103 -1.260 -2.688; O 1.411 0.014 1.409; H 2.303 -0.067 1.072"}}, {"species": "In(NMe2)(OH)", "name": "(dimethylamido)(hydroxo)indium", "formula": "C2H7InNO", "spin": "doublet", "⟨S²⟩_in_ωB97M-V": 0.767, "starts_relaxed": {"by the learned potential": 32, "by DFT, until clearly higher": 1}, "in_PBE0-D3(BJ)": {"bonds_to_the_centre": [{"ligand": "NMe2", "count": 1, "distances_Å": {"In–N": 2.146}, "bond_order": 0.86, "relaxed_force_constant_N_per_m": 64, "ligand's_intrinsic_charge_e": -0.17}, {"ligand": "OH", "count": 1, "distances_Å": {"In–O": 2.024}, "bond_order": 0.81, "relaxed_force_constant_N_per_m": 231, "ligand's_intrinsic_charge_e": -0.5}], "angles_degrees": {"N–In–O": [102]}, "centre's_charge_e": {"intrinsic": 0.67, "Bader": 0.97}, "centre's_intrinsic_spin_population": 0.44, "dipole_moment_D": 2.12, "highest_filled_level_eV": -5.93, "orbital_gap_eV": 2.64, "zero_point_energy_kJ_per_mol": 243.9, "entropy_at_298_K_J_per_mol_K": 386, "strongest_harmonic_infrared_bands_[cm⁻¹,km/mol]": [[273, 76], [534, 122], [706, 68], [2970, 267], [3913, 67]], "atoms_Å": "In 0.000 0.000 0.000; C -1.119 2.090 -1.893; N 0.055 1.849 -1.088; C 1.260 2.265 -1.754; H -1.065 1.647 -2.898; H -2.013 1.721 -1.388; H -1.236 3.174 -2.032; H 2.138 2.038 -1.148; H 1.228 3.353 -1.908; H 1.399 1.810 -2.746; O -1.816 0.090 0.888; H -2.064 -0.687 1.390"}}, {"species": "NMe2", "name": "dimethylaminyl radical", "formula": "C2H6N", "smiles": "C[N]C", "spin": "doublet", "⟨S²⟩_in_ωB97M-V": 0.754}], "notes_on_the_results": {"doubts": ["The DFT code warned of In(NMe2)(OH) in CCSD(T) (large singles), so that method's value is less sure."]}, "run_times": ["search over shapes, conformers and spins, with the learned potential OrbMol-v2, 3 runs (9 to 21 atoms): 11 to 157 s each on 4 vCPUs (AMD EPYC).", "PBE0-D3(BJ) relaxations and vibrations, in the DFT code (21 atoms): 326 s on 8 vCPUs (AMD EPYC).", "single points in four functionals, with PBE0's charges and bond orders, in the DFT code (21 atoms): 161 s on 8 vCPUs (AMD EPYC).", "PBE0-D3(BJ) relaxations and vibrations, in the DFT code, 2 runs (9 to 12 atoms): 16 to 240 s each on 4 vCPUs (AMD EPYC).", "single points in four functionals, with PBE0's charges and bond orders, in the DFT code, 2 runs (9 to 12 atoms): 31 to 95 s each on 4 vCPUs (AMD EPYC).", "PBE0 single points without and with spin–orbit coupling, in the DFT code (21 atoms): 18 s on 8 vCPUs (AMD EPYC).", "CCSD(T) in a triple-zeta basis, and MP2 in a quadruple-zeta one, in the DFT code (21 atoms): 225 s on 32 vCPUs (AMD EPYC).", "PBE0 single points without and with spin–orbit coupling, in the DFT code, 2 runs (9 to 12 atoms): 23 to 45 s each on 4 vCPUs (AMD EPYC).", "CCSD(T) in a triple-zeta basis, and MP2 in a quadruple-zeta one, in the DFT code (12 atoms): 467 s on 16 vCPUs (AMD EPYC).", "CCSD(T) in a triple-zeta basis, and MP2 in a quadruple-zeta one, in the DFT code (9 atoms): 28 s on 8 vCPUs (AMD EPYC).", "PBE0-D3(BJ) single points of the two unrelaxed fragments, in the DFT code (12 atoms): 11 s on 8 vCPUs (AMD EPYC)."]}